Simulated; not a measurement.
{"formula": "Fe2Al", "space_group": "Immm", "property": "magnetic ground state among collinear orders", "method": {"name": "r²SCAN", "program": "dft", "known_error": "On metals of V to Ni other than oxides and halides in our tests, it told rightly whether a magnet has a net moment or is an antiferromagnet in 82 of 96, made strong magnets' net moments 14% too large on average, and gave moments to 13 of 22 that have no magnetic order. Its competing phases and elements may have used any of our builds. Put on one zero, their energies agreed within 0.13 meV per atom in nine of ten, but about one magnetic run in fifty ended in another state."}, "notes": ["The moments are spins alone, and a site's is that within a sphere whose radius is about 0.4 of its atom's shortest bond.", "Moments that are too large can reverse the polarisation's sign, as they do in iron.", "r²SCAN puts the magnetic metals Cr, Fe and Co too low in energy beside many of their compounds, so one that has been made can seem unstable, most of all where that element is among its competing phases.", "In our tests r²SCAN made most magnetic metals' net moments too large, a few by over half. A weak moment can be several times too large, and even a large one may not be real."], "caution": "Some of these results are doubtful; see the notes after them.", "values": {"magnetic_order": "ferromagnetic", "kind_of_order_is_decided_in_this_method": true, "net_moment_μB_per_formula_unit": 4.95, "magnetisation_T": 1.54, "site_moments_μB": {"Fe": 2.63, "Al": -0.1}, "spin_polarisation_at_fermi_level_percent": -13, "list_of_orders": [{"order": "parallel spins", "energy_meV_per_magnetic_atom": 0}, {"order": "spins opposed in none of the Fe–Fe pairs at 2.52 Å, none at 2.56 Å, half at 2.65 Å and none at 5.16 Å", "energy_meV_per_magnetic_atom": 68}, {"order": "spins opposed in none of the Fe–Fe pairs at 2.52 Å, none at 2.56 Å, half at 2.65 Å and all at 5.16 Å", "energy_meV_per_magnetic_atom": 81}, {"order": "spins opposed in all of the Fe–Fe pairs at 2.52 Å, none at 2.56 Å, none at 2.65 Å and all at 5.16 Å", "energy_meV_per_magnetic_atom": 137}]}, "structure": {"cell": {"a": 2.558, "b": 3.805, "c": 7.673}, "sites": [["Fe", "4i", 0, 0, 0.3361], ["Al", "2a", 0, 0, 0]], "relaxed_in": "r²SCAN", "starting_structure": "a calculated one from the Alexandria database"}, "ground_state": {"method": "r²SCAN", "program": "dft", "energy_above_hull_meV_per_atom": 81}, "notes_on_the_results": {"notes": ["By their coarse meshes of k-points, the list's energies can be several meV off.", "The polarisation is averaged over about 0.1 eV, and is negative since it favours the minority spin.", "Started from a learned potential's guess instead, DFT relaxes the crystal into another form, with space group I4/mmm and 12.40 Å³ per atom, which is 54 meV per atom lower. That form is ferromagnetic, with moments of up to 2.61 μB within atomic spheres.", "The crystal lies 81 meV per atom above another structure of this formula, one from Alexandria in space group P-3m1.", "This is the lowest state found from 12 collinear starts. The list's distances and energies, per Fe, are from rougher runs with fewer k-points, on the structure relaxed from parallel spins. With the two compared states relaxed and with the full k-points, the best other state of short period (spins opposed in none of the pairs at 2.52 Å, none at 2.56 Å, half at 2.65 Å and all at 5.16 Å) lies 72 meV per Fe higher. An order that turns over less often, as with two layers up and two down, or unevenly, as with one spin in four, lies closer to parallel spins, at +62 meV per Fe with the full k-points, but isn't counted as the best other state. The list leaves out further states, from +225 up."]}}